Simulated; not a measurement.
{"formula": "InCl4", "space_group": "C2/m", "property": "spin–orbit splittings at the band edges", "method": {"name": "r²SCAN with spin–orbit coupling", "program": "dft", "known_error": "In our tests on 11 semiconductors with no atom heavier than tellurium, r²SCAN's split-off energies were typically 5% under the measured ones (in Carrier and Wei, arXiv:cond-mat/0403409), while its gaps are usually too narrow, and its spin splittings have had only one test against measurement (Sakano et al., arXiv:1205.3005)."}, "notes": ["The bands, and so the gap, were made self-consistent with spin–orbit coupling, with no atom moved.", "The crystal has an inversion, which with time reversal keeps every level twofold, so no band's spins are split.", "Coordinates of k are in the reciprocal axes of the conventional cell.", "The remaining notes are on the crystal's structure and ground state.", "The gap of a halide in r²SCAN+rVV10 is typically 25 to 35% too narrow, by our tests."], "values": {"r²SCAN_gap_without_the_coupling_eV": 3.03, "r²SCAN_gap_with_the_coupling_eV": 3.02, "valence_top_at": "near k = (0.33, 0, −0.25)", "conduction_bottom_at": "near k = (0.49, 0.01, −0.04)", "valence_spin_splitting_meV": 0, "valence_spin_splitting_coefficient_α_eV_Å": 0, "conduction_spin_splitting_meV": 0, "conduction_spin_splitting_coefficient_α_eV_Å": 0}, "structure": {"cell": {"a": 6.423, "b": 11.093, "c": 8.85, "beta": 101.52}, "sites": [["In", "4g", 0, 0.1674, 0], ["Cl", "4i", 0.1036, 0, 0.835], ["Cl", "4i", 0.349, 0, 0.5114], ["Cl", "8j", 0.1318, 0.3229, 0.8326]], "relaxed_in": "r²SCAN+rVV10", "starting_structure": "a calculated one from the Open Quantum Materials Database"}, "ground_state": {"method": "r²SCAN+rVV10", "program": "dft", "energy_above_hull_meV_per_atom": 36, "magnetic_order": "none"}, "notes_on_the_results": {"notes": ["Without the coupling, neither edge is a threefold level that lies clear of the other bands, so no split-off energy is given."]}, "run_times": {"this_property": ["r²SCAN single point, 2 runs (10 atoms): 8 s (30 k-points) and 23 s (144 k-points) on 4 vCPUs (Intel Xeon).", "r²SCAN single point with band energies, 2 runs (10 atoms, 30 k-points): 12 s (bands at 32 k-points) and 18 s (bands at 66 k-points) on 4 vCPUs (Intel Xeon).", "r²SCAN+SOC single point with band energies (10 atoms, 30 k-points, with a search for the band edges over many further k-points): 14 s on 16 vCPUs (Intel Xeon).", "Together these used 7.8 vCPU-minutes."]}}